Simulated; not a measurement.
{"material": "amorphous Ta₇₅Ti₁₅Ba₁₀ oxide", "nominal_atomic_percent": {"Ba": 3.05, "O": 69.47, "Ta": 22.9, "Ti": 4.58}, "how_its_cells_were_made": "The learned potential PET-MAD-S 1.6 cooled 6 melts of about 99 atoms (starting temperature 3800 to 4400 K) at 83 to 97 K/ps, with its pressure corrected to DFT's, to 45% of their starting temperature, and then to 300 K in a few ps. VASP, in r²SCAN+rVV10 without spin, then relaxed each glass's atoms and volume at 0 K. Springs kept the hot anions from pairing. So fast a quench leaves more disorder than a real glass has, and the composition may really crystallise or unmix.", "cell": "Number 3 of 6. One cell's values scatter about the glass's.", "atoms_in_the_cell": {"Ba": 3, "O": 68, "Ta": 22, "Ti": 5}, "structure": {"method": "A learned potential's quench, last relaxed in r²SCAN+rVV10 by our DFT code.", "cubic_cell_side_angstrom": 11.128, "positions_angstrom": {"Ba": [[0.71, 3.83, 4.4], [10.47, 5.79, 10.94], [4.5, 11.1, 9.82]], "O": [[7.97, 6.86, 9.81], [9.27, 4.56, 8.73], [0.15, 6.42, 3.54], [7.08, 3.75, 9.96], [4.31, 2.53, 0.33], [3.53, 7.79, 4.97], [7.11, 9.03, 6.88], [7.61, 2.07, 2.1], [0.69, 10.82, 2.56], [3.1, 6.97, 9.31], [5.61, 8.31, 9.1], [0.51, 3.74, 9.47], [2.64, 11.12, 5.94], [2.66, 5.65, 4.03], [9.82, 0.62, 1.3], [3.06, 10.07, 3.69], [4.75, 3.94, 5.11], [7.15, 7.27, 1.67], [8.51, 2.2, 8.02], [2.97, 3.8, 2.2], [1.27, 10.73, 9.13], [5.22, 2.5, 9.05], [0.31, 0.52, 5.49], [5.13, 5.86, 3.08], [3.11, 8.98, 7.26], [6.19, 4.26, 1.05], [0.77, 9.19, 4.57], [4.2, 5.66, 0.35], [6.05, 1.81, 6.2], [2.73, 1.5, 8.13], [1.49, 5.67, 1.03], [9.95, 2.18, 3.73], [7.75, 10.38, 1.59], [8.54, 4.77, 1.58], [2.16, 1.65, 3.47], [7.44, 1.35, 10.8], [9.36, 8.94, 8.49], [5.31, 10.28, 5.49], [7.82, 6.72, 7.34], [6.79, 4.13, 7.31], [10.44, 9.68, 10.88], [1.8, 4.04, 6.79], [8.84, 10.88, 6.31], [5.18, 9.2, 2.56], [3.83, 0.06, 1.39], [0.23, 1.94, 7.75], [1.66, 1.45, 0.68], [3.33, 4.15, 9.4], [9.54, 3.15, 10.92], [5.9, 6.77, 5.53], [2.6, 7.68, 2.47], [9.51, 8.15, 5.65], [1.9, 9.7, 0.54], [4.84, 1.93, 3.13], [1.21, 6.94, 6.09], [7.32, 0.92, 4.39], [0.77, 7.64, 8.81], [6.57, 0.32, 7.99], [7.56, 9.76, 10.12], [7.98, 6.38, 4.03], [9.95, 0.8, 9.81], [4.25, 8.51, 0.28], [3.66, 5.99, 6.88], [5.65, 5.64, 9.41], [0.21, 9.86, 7.17], [7.31, 9.01, 4.32], [7.07, 3.97, 3.81], [9.52, 10.39, 3.77]], "Ta": [[3.32, 1.86, 1.83], [8.87, 0.95, 3.08], [5.0, 3.98, 10.37], [2.01, 3.28, 8.39], [7.83, 3.22, 0.64], [1.31, 0.4, 7.3], [4.34, 5.81, 5.1], [0.61, 11.03, 0.76], [6.93, 8.95, 2.49], [2.42, 7.3, 7.51], [7.5, 8.39, 8.75], [9.99, 2.64, 9.07], [7.66, 7.5, 5.53], [5.97, 2.6, 4.4], [10.21, 9.87, 5.44], [1.47, 7.41, 4.19], [7.53, 5.26, 8.62], [6.98, 5.51, 2.58], [3.04, 5.66, 1.9], [6.93, 10.99, 6.21], [11.09, 9.27, 9.06], [8.6, 11.08, 10.96]], "Ti": [[3.7, 9.57, 5.4], [1.62, 0.07, 4.14], [6.65, 2.35, 7.94], [4.59, 7.15, 10.18], [3.4, 9.31, 1.68]]}}, "density": {"method": "The volume that VASP's r²SCAN+rVV10 gave after the learned potential's quench.", "known_error": "It was 4% from the measured density (root mean square) in 45 oxide glasses and dense films.", "g_per_cm3": 6.89}, "thermal_conductivity": {"method": "Calculated by the harmonic theory of Allen and Feldman, in r²SCAN+rVV10 without spin, by our plane-wave PAW DFT code. That relaxed the cell's atoms again at its volume, to 0.003 eV/Å, and found its force constants by perturbation theory, at 500 eV and Γ. They were interpolated to 4×4×4 wavevectors, with the long-ranged forces of the Born charges. A mode's diffusivity sums its couplings to the others by the heat flux, and we gave that sum's delta function a Gaussian's standard deviation of 1.1 meV, which is four spacings of the lower half of the modes. The modes have Bose–Einstein statistics, and the structure is frozen at every temperature. Anharmonicity, the long free paths of sound waves, any electrons' heat and a film's interfaces are left out.", "known_error": "It usually reads low, and it failed its check on films. For about 55 bulk oxide glasses at room temperature, it gave a median 0.8 of the measured value, and 0.65 to 1.1 for eight in ten. About a quarter of those were measured as diffusivities, which we multiplied by our own heat capacities. For 19 oxide and nitride films the median was 0.8 too, but that range was 0.5 to 1.6, and it predicted the changes between one laboratory's films no better than assuming none. In–Zn and In–Ga–Zn oxides read 0.45 to 0.75, and no oxide of Hf or Zr could be checked. Other temperatures are nearly unchecked, and the cold values can be much lower still, as Si₃N₄'s was at 100 K.", "at_300_k_w_per_m_k": 0.653, "along_x_y_and_z_at_300_k_w_per_m_k": [0.598, 0.722, 0.638], "by_temperature_w_per_m_k": {"100 K": 0.33, "150 K": 0.448, "200 K": 0.537, "250 K": 0.604, "300 K": 0.653, "400 K": 0.717, "500 K": 0.754, "600 K": 0.777}}, "dielectric_response": {"method": "Perturbation theory in r²SCAN+rVV10 by our DFT code, on a shifted 2×2×2 mesh, with the ions' part from the harmonic modes at Γ. One soft mode can dominate that part in a cell.", "known_error": "These weren't themselves checked against measurements. In 356 oxide cells both constants were a median 2% above those of a method in VASP, whose static constant erred by about 25% against measured oxides. That one was 1.6 to 1.8 times too high for five of nine films with much La or Zr, and only 0.4 to 0.6 of the four highest measured constants, those of Nb₂O₅, SrTa₂O₆, LaLuO₃ and a bismuth borate.", "electronic_dielectric_constant": 4.29, "static_dielectric_constant": 27.2, "mean_born_charges_e": {"Ba": 2.97, "O": -2.5, "Ta": 6.13, "Ti": 5.23}}, "run_times": ["r²SCAN+rVV10 relaxation, perturbation theory with a field and Allen–Feldman sums in our DFT code (98 atoms): 580 s on 16 vCPUs (AMD EPYC)."]}